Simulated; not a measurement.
{"formula": "Eu(SO4)Cl", "space_group": "P2_1/c", "property": "Bader charges", "method": {"name": "r²SCAN, with Bader's analysis of the density", "program": "our DFT code", "known_error": "In our tests on over 100 crystals, our DFT code's and VASP's mean charges of an element differed by 0.01 e in the median, and by about 0.3 e at most, in perchlorates, where our DFT code's match a calculation with all the electrons."}, "notes": ["A Bader charge is not an oxidation state: in a salt it's usually smaller, and in an alloy it also counts how the atoms share the space.", "Our own script averages the atoms' charges, and gives any maximum of the density on a bond between two like atoms of a non-metal or metalloid to those atoms.", "Electrons between the atoms, as in an electride, count as an atom's unless the density has a maximum there.", "The remaining notes are on the crystal's structure and ground state.", "r²SCAN can make the volume of a compound of divalent Eu 5% too small. It also binds trivalent Eu too weakly, by about 0.6 eV for each Eu atom beyond its usual error, in our test against measurement.", "r²SCAN can choose the wrong magnetic order in a metal."], "caution": "The crystal's structure or ground state is in some doubt; see the notes after the results.", "structure": {"cell": {"a": 9.58, "b": 6.632, "c": 6.891, "beta": 105.27}, "sites": [["Eu", "4e", 0.2388, 0.096, 0.171], ["S", "4e", 0.3552, 0.559, 0.206], ["Cl", "4e", 0.0259, 0.1371, 0.8026], ["O", "4e", 0.2797, 0.7518, 0.1923], ["O", "4e", 0.2807, 0.071, 0.53], ["O", "4e", 0.3426, 0.0575, 0.8835], ["O", "4e", 0.4944, 0.0887, 0.2952]], "relaxed_in": "r²SCAN", "starting_structure": "a guess, made by putting other elements into another crystal's structure, and relaxing or resizing it with learned potentials"}, "values": {"mean_charges_e": {"Eu": 2.18, "S": 4.13, "Cl": -0.64, "O": -1.42}, "mean_basin_volumes_Å3": {"Eu": 15.4, "S": 3.4, "Cl": 28.6, "O": 14.6}}, "ground_state": {"method": "r²SCAN", "program": "our DFT code", "energy_above_hull_meV_per_atom": 0, "magnetic_order": "ferromagnetic", "kind_of_order_is_decided_in_this_method": false}, "notes_on_the_results": {"notes": ["The remaining notes are on the crystal's structure and ground state.", "Its Eu has a moment of about 6 μB, which marks it as trivalent, or nearly so. The real trivalent ion has no moment in its ground state, since its orbital moment, which is left out here, cancels its spin. r²SCAN also puts its one empty majority-spin 4f level at or just above the Fermi level, which closes any real gap or makes it far too narrow.", "The magnetic order is undecided, since the lowest states are too close to rank with confidence.", "The ground state's Fermi level lies about 0.3 eV below a gap of about 4.0 eV, with 4 holes between them for every 28 atoms. r²SCAN puts europium's filled 4f states too high, which often closes a gap, and then makes its magnetic order unreliable. In that functional the crystal's electrons nearly fill whole bands, so the real one may well be a semiconductor."]}, "run_times": {"this_property": ["Our DFT code, r²SCAN single point with Bader charges (28 atoms, 224 k-points, spin-polarised): 13 min on 16 vCPUs (Intel Xeon)."]}}